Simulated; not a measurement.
{"formula": "Zr3Zn3N", "space_group": "Fd-3m", "property": "core-level shift in X-ray photoemission", "of": {"line": "Zr 3d", "reference": "zirconium, in space group 194"}, "method": {"name": "r²SCAN without spin–orbit coupling, with a core electron lifted to the Fermi level on one atom in a supercell of 28 atoms, and the valence electrons relaxed (ΔSCF). Our own script subtracts the reference crystal's result", "program": "VASP 6.6.1", "known_error": "In our tests on 43 lines of metals it missed the measured shifts by 0.3 eV on average, and Pd's and Pt's in intermetallics were about 0.6 too high."}, "notes": ["A positive shift is a higher binding energy than the reference's. The initial-state part is from the level's depth in the ground state, and the screening part is positive where the hole is screened less well than in the reference. Satellites, vibrations and surfaces are left out.", "The level's depth is from the crystal's own cell, and the screening part from two runs of the supercell with the same settings, with the hole and without. There the hole's atom is a species of its own, and the others may have softer PAW files.", "The reference was calculated at its measured structure."], "structure": {"origin_choice": 2, "cell": {"a": 12.082}, "sites": [["Zr", "48f", 0.4376, 0.125, 0.125], ["Zn", "16c", 0, 0, 0], ["Zn", "32e", 0.2051, 0.2051, 0.2051], ["N", "16d", 0.5, 0.5, 0.5]], "relaxed_in": "r²SCAN", "starting_structure": "a calculated one from the Materials Project"}, "values": {"binding_energy_from_the_fermi_level_eV": 178.85, "binding_energy_shift_eV": 0.05, "initial_state_part_eV": 0.02, "screening_part_eV": 0.03, "counted_from": "the Fermi level", "reference_counted_from": "the Fermi level"}, "ground_state": {"method": "r²SCAN", "program": "our DFT code", "energy_above_hull_meV_per_atom": 0, "magnetic_order": "none"}, "run_times": {"this_property": ["VASP, r²SCAN ground state with its core levels, 2 runs: 45 s (2 atoms, 5,733 k-points) and 8.8 min (28 atoms, 6×6×6 k-mesh) on 16 vCPUs (AMD EPYC).", "VASP, r²SCAN ΔSCF core-level binding energy from a ground state and a core-hole run, 2 runs: 7.4 min (28 atoms, 4×4×4 k-mesh) and 9.2 min (36 atoms, 48 k-points) on 16 vCPUs (AMD EPYC).", "Together these used 7.0 vCPU-hours.", "Its runs, timed or not, include those on its reference."]}}